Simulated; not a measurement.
{"formula": "CdIn2Te4", "space_group": "I-4", "property": "the gap, split-off energies, and Rashba and valley splittings of an insulator", "method": {"name": "a study of the band edges with spin–orbit coupling, starting from the crystal as relaxed in r²SCAN+rVV10", "program": "dft", "settings": {"functional": "r2SCAN"}, "run_in": "r²SCAN with spin–orbit coupling", "as_run": ["The DFT code calculated the crystal again in r²SCAN with spin–orbit coupling, self-consistently and with no atom moved."], "in_general": "The DFT code finds the band edges self-consistently with spin–orbit coupling, on the ground state's structure. A Rashba or other linear coefficient is half the slope at which the spins' branches part, from where time reversal joins them. In r²SCAN, split-off energies lie typically 5% under the measurements in Carrier and Wei (arXiv:cond-mat/0403409). One giant Rashba splitting matches Sakano's photoemission (arXiv:1205.3005). The gaps are too narrow. The DFT code gives the levels and spins. Our own scripts take their differences and slopes, and take the crystal field out of a split-off energy by Hopfield's model."}, "notes": ["The DFT code calculated the crystal again in r²SCAN with spin–orbit coupling, self-consistently and with no atom moved."], "values": {"band_gap_with_spin–orbit_coupling_in_r²SCAN_in_eV": 1.1, "split-off_energy_of_the_valence_edge_in_r²SCAN_in_eV": 0.803, "spin_splitting_at_the_valence_edge_in_r²SCAN_in_meV": 0, "linear_coefficient_of_the_valence_edge's_spin_splitting_in_r²SCAN_in_eV_Å": 0.2, "share_of_Rashba's_pattern_in_the_valence_edge's_spins_in_r²SCAN_in_%": 0, "share_of_the_valence_edge's_spins_on_one_axis_in_r²SCAN_in_%": null, "overall_share_of_the_valence_edge's_spins_on_one_axis_in_r²SCAN_in_%": null, "split-off_energy_of_the_conduction_edge_in_r²SCAN_in_eV": null, "spin_splitting_at_the_conduction_edge_in_r²SCAN_in_meV": 0, "linear_coefficient_of_the_conduction_edge's_spin_splitting_in_r²SCAN_in_eV_Å": 0.22, "share_of_Rashba's_pattern_in_the_conduction_edge's_spins_in_r²SCAN_in_%": 0, "share_of_the_conduction_edge's_spins_on_one_axis_in_r²SCAN_in_%": 50, "overall_share_of_the_conduction_edge's_spins_on_one_axis_in_r²SCAN_in_%": 50, "valley_splitting_of_the_valence_edge_in_r²SCAN_in_meV": 0}, "structure": {"cell": {"a": 6.292, "c": 12.475}, "sites": [["Cd", "2a", 0, 0, 0], ["In", "2b", 0, 0, 0.5], ["In", "2c", 0, 0.5, 0.25], ["Te", "8g", 0.2236, 0.2721, 0.6376]], "relaxed_in": "r²SCAN+rVV10", "starting_structure": "a measured one from the Crystallography Open Database"}, "notes_on_the_results": {"notes": ["Band gap with the coupling: 1.10 eV, direct, at Γ, against 1.37 eV without it.", "Without the coupling, the valence edge at Γ has three levels within 137 meV. With it, the second pair of levels there lies 101 meV lower than the first, and the third 861 meV lower. That fits one threefold level which the crystal field has split, with a split-off energy of 803 meV, though the levels' orbitals weren't examined.", "Without the coupling, the conduction edge isn't a threefold level that lies clear of the other bands, so it gets no split-off energy.", "Spins at the valence edge: the band's two branches lie within 1 meV of each other. Near Γ they part by 2αk, with a linear coefficient α of 0.20 eV Å across [0 0 1] and next to nothing along it. The two branches carry next to no spin.", "Spins at the conduction edge: the band's two branches lie within 1 meV of each other. Near Γ they part by 2αk, with a linear coefficient α of 0.22 eV Å across [0 0 1] and next to nothing along it. The spins turn the opposite way to k as k goes round the point, in Dresselhaus's pattern. Their component along any one axis makes up at most 50% of their squared length, with each direction of k weighted by its splitting squared. By the same measure, Rashba's pattern makes up 0%."]}, "run_times": {"this_calculation": ["r²SCAN single point, 2 runs (7 atoms): 8 s (36 k-points) and 15 s (144 k-points) on 4 vCPUs (Intel Xeon).", "r²SCAN single point with band energies, 2 runs (7 atoms, 36 k-points): 8 s (bands at 3 k-points) and 20 s (bands at 49 k-points) on 4 vCPUs (Intel Xeon).", "r²SCAN+SOC single point with band energies (7 atoms, 36 k-points, with a search for the band edges over many further k-points): 27 s on 16 vCPUs (Intel Xeon).", "Together these used 11 vCPU-minutes."]}}